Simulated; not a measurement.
{"formula": "V3Co7", "space_group": "C2/m", "property": "magnetic moments under pressure", "method": {"name": "r²SCAN, from cells of slightly less and more volume with the shape and atoms relaxed, at 0 K", "program": "dft", "known_error": "In our tests of r²SCAN on three strongly magnetic metals, the net moment's fall with pressure was within 12% of the measured one in two of them, but three times too small in YFe₂, and in 29 crystals whose d ln m/d ln V was 1 or more, another meta-GGA found no magnetic order in half, and typically differed by a factor of two in the rest."}, "notes": ["The remaining notes are on the crystal's structure and ground state.", "r²SCAN puts the magnetic metals Cr, Fe and Co too low in energy beside many of their compounds, so one that has been made can seem unstable, most of all where that element is among its competing phases.", "r²SCAN can give a metal moments that are too large, or that the real one lacks, and can choose the wrong order."], "caution": "Some of these results are doubtful; see the notes after them.", "values": {"log_moment_slope_with_log_volume": null, "hydrostatic_bulk_modulus_GPa": null}, "structure": {"cell": {"a": 12.778, "b": 3.567, "c": 4.946, "beta": 103.56}, "sites": [["V", "2a", 0, 0, 0], ["V", "4i", 0.1925, 0, 0.6184], ["Co", "2c", 0, 0, 0.5], ["Co", "4i", 0.2025, 0, 0.1136], ["Co", "4i", 0.4005, 0, 0.6918], ["Co", "4i", 0.4005, 0, 0.1933]], "relaxed_in": "r²SCAN", "starting_structure": "a calculated one from the Alexandria database"}, "ground_state": {"method": "r²SCAN", "program": "dft", "energy_above_hull_meV_per_atom": 83, "magnetic_order": "ferrimagnetic", "kind_of_order_is_decided_in_this_method": false}, "notes_on_the_results": {"notes": ["Under pressure the cell's shape doesn't follow smoothly, so the numbers that follow may be far off, and don't count as results. With 2% less and more volume (steps of 0.02 in ln V), and the shape and atoms relaxed, in the same magnetic order, the pressure changes by +4.35 and −3.65 GPa, which is a bulk modulus of 200 GPa. Each 1% of volume changes a by 0.25%, b by 0.49% and c by 0.26%, and the angles too. The integral of the spin density's size, which is 0.98 μB per atom, changes by −9.08% when squeezed and by +9.27% when stretched, so d ln m/d ln V is 4.59. The net moment changes by −0.200 and +0.310 μB per formula unit.", "Its elastic constants didn't settle whether the structure is mechanically stable, and these results are for it with its symmetry kept.", "The remaining notes are on the crystal's structure and ground state.", "The magnetic order is undecided, since the lowest states are too close to rank with confidence."]}, "run_times": {"this_property": ["r²SCAN relaxation in a fixed cell, 9 runs (10 atoms, 800 k-points, spin-polarised): from 56 s (3 steps) to 2.8 min (4 steps) on 16 vCPUs (Intel Xeon), summing to 17 min."]}}